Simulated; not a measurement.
{"formula": "NaLiNb2Te4", "space_group": "P-3m1", "property": "band gap", "method": {"name": "HSE06, without phonons or spin–orbit coupling, but for the values that name the coupling", "program": "dft", "known_error": "In our tests on 27 semiconductors to which it gave under 1 eV, HSE06 missed the measured gap by 0.2 eV on average."}, "notes": ["HSE06's band edges were sought on its k-mesh, at points where the ground state's bands lie at or near their edges, and where its own levels pointed to a narrower gap. So a place that symmetry doesn't fix is usually taken from those bands, and is only rough.", "The change that spin–orbit coupling makes to the gap is from HSE06 made self-consistent with it.", "Coordinates of k are in the reciprocal axes of the conventional cell."], "values": {"band_gap_eV": 0.81, "gap_type": "indirect", "valence_top_at": "Γ", "conduction_bottom_at": "near k = (0.19, 0.18, 0)", "least_direct_gap_eV": 1.15, "least_direct_gap_at": "H", "band_gap_with_spin_orbit_eV": 0.8, "least_direct_gap_with_spin_orbit_eV": 1.0}, "structure": {"cell": {"a": 3.809, "c": 15.416}, "sites": [["Na", "1a", 0, 0, 0], ["Li", "1b", 0, 0, 0.5], ["Nb", "2c", 0, 0, 0.2619], ["Te", "2d", "1/3", "2/3", 0.1475], ["Te", "2d", "1/3", "2/3", 0.3765]], "relaxed_in": "r²SCAN", "starting_structure": "a calculated one from the Open Quantum Materials Database"}, "ground_state": {"method": "r²SCAN", "program": "dft", "energy_above_hull_meV_per_atom": 24, "band_gap_eV": 0.59, "band_gap_with_spin_orbit_eV": 0.58, "magnetic_order": "none"}, "run_times": {"this_property": ["HSE06 single point with band energies, 2 runs (8 atoms): 9 s (36 k-points, bands at 2 k-points) and 17 s (98 k-points, bands at 4 k-points) on 16 vCPUs (AMD EPYC).", "HSE06 single point (8 atoms, 98 k-points): 9 s on 16 vCPUs (AMD EPYC).", "HSE06+SOC single point with band energies (8 atoms, 36 k-points, bands at 2 k-points): 2.6 min on 16 vCPUs (Intel Xeon).", "Together these used 50 vCPU-minutes."]}}